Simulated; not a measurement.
{"formula": "Rh6PtSn", "space_group": "C2/m", "property": "plasma frequency and Fermi velocity", "method": {"name": "r²SCAN", "program": "The DFT code and BoltzTraP2 26.3.1", "known_error": "In our tests on 28 metals, its plasma frequencies missed the measured ones by 13% in the median and were mostly too high, most of all in the magnets Fe and FeSn, at 1.7 and 2.6 times the measured."}, "notes": ["The sums over the Fermi surface are at 300 K, without spin–orbit coupling. The plasma frequency is Drude's, unscreened. All electrons are taken to have one mean free path λ, which isn't calculated. Correlations that make electrons heavier are left out.", "These are the figures of the magnetic order that is given, and can change much with that order."], "caution": "Some of these results are doubtful; see the notes after them.", "values": {"plasma_frequency_eV": 3.51, "rms_fermi_velocity_1e5_m_per_s": 2.22, "resistivity_times_mean_free_path_1e-16_ohm_m2": 10.1, "lowest_plasma_frequency_eV": 3.35, "highest_plasma_frequency_eV": 3.67, "resistivity_times_mean_free_path_along_best_axis_1e-16_ohm_m2": 9.45, "resistivity_times_mean_free_path_along_worst_axis_1e-16_ohm_m2": 10.8, "spin_polarisation_of_current_percent": 7}, "structure": {"cell": {"a": 8.63, "b": 3.9, "c": 7.781, "beta": 116.84}, "sites": [["Rh", "4i", 0.2483, 0, 0.3719], ["Rh", "4i", 0.25, 0, 0.8759], ["Rh", "4i", 0.5, 0, 0.2442], ["Pt", "2a", 0, 0, 0], ["Sn", "2c", 0, 0, 0.5]], "relaxed_in": "r²SCAN", "starting_structure": "a calculated one from the Alexandria database"}, "ground_state": {"method": "r²SCAN", "program": "dft", "energy_above_hull_meV_per_atom": 40, "magnetic_order": "ferromagnetic", "kind_of_order_is_decided_in_this_method": false}, "notes_on_the_results": {"notes": ["The plasma frequency is 3.67 eV along b, 3.50 at 5° from [10−1] and 3.35 along [101], with a root mean square of 3.51.", "The resistivity times λ is 9.45 × 10⁻¹⁶ Ω m² along b, 10.1 at 6° from [10−1] and 10.8 along [101], with a harmonic mean of 10.1.", "The mean plasma frequency is 2.56 eV for the majority spin and 2.40 eV for the minority spin, which add in squares. In these sums the two spins have 0.77 and 0.63 states per eV and atom, with root-mean-square velocities of 2.19 and 2.26 × 10⁵ m/s. With one relaxation time, the current's spin polarisation is 7%, in favour of the majority spin.", "A check of the slopes at some points suggests that the interpolation makes the plasma frequency about 3% too low.", "The remaining notes are on the crystal's structure and ground state.", "The magnetic order is undecided, since the lowest states are too close to rank with confidence. DFT often gives a metal weak moments that the real one lacks, so this one's may not be real.", "Spin–orbit coupling takes the ground state's largest spin moment from 0.28 to 0.15 μB."]}, "run_times": {"this_property": ["r²SCAN single point with band energies, 35 runs (8 atoms, 810 k-points, spin-polarised): from 20 s (bands at 532 k-points) to 69 s (bands at 320 k-points) on 16 vCPUs, summing to 19 min.", "BoltzTraP2, band interpolation and Boltzmann transport, 3 runs (8 atoms): from 5 s (18 bands, 163 irreducible k-points) to 17 s (19 bands, 1,363 irreducible k-points) on 4 vCPUs (AMD EPYC), summing to 28 s.", "BoltzTraP2, band interpolation and Boltzmann transport, 2 runs (8 atoms, 19 bands): 38 s (3,727 irreducible k-points) and 5.4 min (10,918 irreducible k-points) on 32 vCPUs.", "Together these used 8.4 vCPU-hours."]}}